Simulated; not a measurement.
{"formula": "TbPSe4", "space_group": "P-1", "property": "refractive index and optical absorption", "method": {"name": "r²SCAN+rVV10 by independent particles, moved to HSE06's gap, without excitons, local fields, phonons or spin–orbit coupling", "program": "our DFT code", "known_error": "We have no test with 4f electrons held in the core, and in our tests on 54 other crystals with direct gaps over 1.2 eV, it missed the refractive index measured below the gap by 3% on average."}, "notes": ["Local fields would lower the index and the absorption most for light polarised perpendicular to its layers. In our tests on four layered semiconductors, that index less the one within the layers was 0.2 to 0.6 too high, so a large birefringence may be half the real one, and a small one many times too small or of the wrong sign. The 4f electrons of Tb are held in the core, so every transition from or to them is missing, and the real crystal can absorb light below these onsets.", "The onsets share the error of HSE06's gap. In our tests on six semiconductors with 4f electrons in the core, HSE06's gap was narrower than the measured one, mostly an edge of absorption, by 0.35 eV on average and by up to 0.6.", "Coordinates of k are in the reciprocal axes of the conventional cell.", "The remaining notes are on the crystal's structure and ground state.", "Tb is calculated as trivalent, with its 4f electrons held in the core, so their moment and levels are left out. Its PAW file is pslibrary's, regenerated with an added f projector that was set by agreement with VASP.", "The gap in r²SCAN+rVV10 is typically 20 to 30% too narrow, by our tests."], "caution": "Some of these results are doubtful; see the notes after them.", "structure": {"cell": {"a": 6.665, "b": 6.851, "c": 7.159, "alpha": 85.84, "beta": 87.77, "gamma": 83.54}, "sites": [["Tb", "2i", 0.2069, 0.2084, 0.0643], ["P", "2i", 0.3044, 0.7619, 0.7959], ["Se", "2i", 0.0862, 0.027, 0.7348], ["Se", "2i", 0.1117, 0.5235, 0.7583], ["Se", "2i", 0.3836, 0.7683, 0.0953], ["Se", "2i", 0.4291, 0.2575, 0.3865]], "relaxed_in": "r²SCAN+rVV10", "starting_structure": "a calculated one from the Open Quantum Materials Database"}, "values": {"refractive_index_at_long_wavelengths": 2.54, "electronic_permittivity": 6.46, "refractive_index_at_589_nm": 2.77, "refractive_index_at_589_nm_by_polarisation": {"at 18° from c": 2.64, "at 13° from b": 2.77, "nearly perpendicular to the bc plane": 2.89}, "birefringence_at_long_wavelengths": 0.203, "birefringence_at_589_nm": 0.251, "abbe_number": null, "onset_of_direct_absorption_at_1_per_μm_eV": 2.43, "onset_above_band_gap_eV": 0.45, "onset_of_direct_absorption_at_10_per_μm_eV": 3.11, "direct_absorption_at_589_nm_per_μm": 0.59, "efficiency_of_an_ideal_solar_cell_0.5_μm_thick_by_direct_absorption_percent": 14.9}, "ground_state": {"method": "r²SCAN+rVV10", "program": "our DFT code", "energy_above_hull_meV_per_atom": 0, "magnetic_order_without_4f_moments": "none"}, "notes_on_the_results": {"notes": ["Every transition is moved up by 0.53 eV, which makes the least direct gap 2.04 eV, as in HSE06. The band gap in HSE06 is 1.98 eV, and without phonons nothing is absorbed between the two.", "The transition across r²SCAN+rVV10's least direct gap, at a point near k = (0.1, 0.01, 0.39), is weak: its Kane energy 2|p|²/m is 0.12 eV, as a mean over polarisations. The first transition at that point whose mean Kane energy is 1 eV or more lies 2.38 eV higher.", "Direct absorption that is under 1 per μm, but can still matter in a thick piece, begins at the least direct gap of 2.04 eV.", "Some polarisation reaches 1 per μm at 2.06 eV, and at 2.59 eV all of them do, a spread of 0.53 eV. The first polarisation lies at 47° from b and the last at 34° from c, 90° apart. In between, the strongest absorption falls back to 1.9 per μm, at 2.40 eV.", "Up to 9 eV, the mean ε₂, smoothed by 0.1 eV, has a peak of 9.6 at 6.8 eV.", "Light of 589 nm lies above the direct gap, so the index there is the real part of a complex one, which we haven't tested and which can change fast with the wavelength. The mean index rises by 0.2138 from 656 to 486 nm, for an Abbe number of 8.3, which doesn't count, since the crystal absorbs at or near those wavelengths.", "Sunlight (AM1.5G) offers 15.0 mA/cm² above the band gap of 1.98 eV, of which a film 500 nm thick on a mirror, with no reflection at its front, absorbs 9.7 by direct transitions. With only the radiative loss of a perfect absorber with that gap, a film's efficiency would be 14.9%."]}, "run_times": {"this_property": ["Our DFT code, HSE06 single point with band energies (12 atoms, 48 k-points, bands at 8 k-points): 3.5 min on 32 vCPUs (AMD EPYC).", "Our DFT code, r²SCAN+rVV10 single point with independent-particle optics (12 atoms, 54 k-points, 149 bands, k·p interpolation between the k-points): 36 s on 16 vCPUs (Intel Xeon).", "Our DFT code, r²SCAN+rVV10 single point with independent-particle optics (12 atoms, 54 k-points, 1 k-point for the optics, 32 empty bands): 25 s on 16 vCPUs (Intel Xeon).", "Together these used 2.2 vCPU-hours."]}}